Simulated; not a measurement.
{"formula": "RbCdAuS2", "space_group": "P2/c", "property": "spin–orbit splittings at the band edges", "method": {"name": "r²SCAN with spin–orbit coupling", "program": "dft", "known_error": "In our tests on 11 semiconductors with no atom heavier than tellurium, r²SCAN's split-off energies were typically 5% under the measured ones (in Carrier and Wei, arXiv:cond-mat/0403409), while its gaps are usually too narrow, and its spin splittings have had only one test against measurement (Sakano et al., arXiv:1205.3005)."}, "notes": ["The bands, and so the gap, were made self-consistent with spin–orbit coupling, with no atom moved.", "The crystal has an inversion, which with time reversal keeps every level twofold, so no band's spins are split.", "Coordinates of k are in the reciprocal axes of the conventional cell.", "The remaining notes are on the crystal's structure and ground state.", "The gap in r²SCAN+rVV10 is typically 20 to 30% too narrow, by our tests."], "structure": {"cell": {"a": 7.234, "b": 5.608, "c": 6.897, "beta": 107.69}, "sites": [["Rb", "2e", 0, 0.2873, 0.25], ["Cd", "2f", 0.5, 0.989, 0.25], ["Au", "2b", 0.5, 0.5, 0], ["S", "4g", 0.2688, 0.201, 0.9315]], "relaxed_in": "r²SCAN+rVV10", "starting_structure": "a calculated one from the Alexandria database"}, "values": {"r²SCAN_gap_without_the_coupling_eV": 2.4, "r²SCAN_gap_with_the_coupling_eV": 2.34, "valence_top_at": "zone-boundary point k = (0.5, 0.5, 0)", "conduction_bottom_at": "near k = (0, 0.1, 0)", "valence_spin_splitting_meV": 0, "valence_spin_splitting_coefficient_α_eV_Å": 0, "conduction_spin_splitting_meV": 0, "conduction_spin_splitting_coefficient_α_eV_Å": 0}, "measured": ["Measured on Rb2Au2Cd2S4 (orthorhombic): band gap 2.81 eV."], "ground_state": {"method": "r²SCAN+rVV10", "program": "dft", "energy_above_hull_meV_per_atom": 3, "magnetic_order": "none"}, "notes_on_the_results": {"notes": ["Without the coupling, neither edge is a threefold level that lies clear of the other bands, so no split-off energy is given."]}, "run_times": {"this_property": ["r²SCAN single point, 2 runs (10 atoms): 13 s (36 k-points) and 30 s (150 k-points) on 4 vCPUs (Intel Xeon).", "r²SCAN single point with band energies (10 atoms, 36 k-points, bands at 100 k-points): 6 s on 16 vCPUs (Intel Xeon).", "r²SCAN single point with band energies, 2 runs (10 atoms, 36 k-points): 19 s (bands at 29 k-points) and 20 s (bands at 18 k-points) on 4 vCPUs (Intel Xeon).", "r²SCAN+SOC single point with band energies (10 atoms, 36 k-points, with a search for the band edges over many further k-points): 12 s on 16 vCPUs (Intel Xeon).", "Together these used 10 vCPU-minutes."]}}